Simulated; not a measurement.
{"formula": "Cu10MgO2(PO4)6", "space_group": "P-1", "property": "effective masses", "method": {"name": "r²SCAN without spin–orbit coupling or phonons, as the bare bands' conductivity masses, averaged over each edge's carriers at 300 K", "program": "The DFT code and BoltzTraP2 26.3.1"}, "notes": ["A carrier's mass is the harmonic mean over directions.", "The distance to the next band is the least at one k-point, among the states within 0.1 eV of the edge.", "The moments are held in their order, which a real crystal may have lost at 300 K. Another order, even of nearly the same energy, can halve or double a heavy mass.", "Values are capped at 50 mₑ. A heavier mass is only rough, and the interpolation's noise can make it far too light.", "The remaining notes are on the crystal's structure and ground state.", "r²SCAN can choose the wrong magnetic order, or give one to a crystal that really has none."], "caution": "Some of these results are doubtful; see the notes after them.", "values": {"electron_mass_mₑ": "over 50", "electron_masses_by_direction_mₑ": {"at 11° from b": 31, "at 14° from c": "over 50", "at 15° from the normal to the bc plane": "over 50"}, "electron_density_of_states_mass_mₑ": 17, "effective_density_of_conduction_states_at_300_K_per_cm3": 1.7e+21, "distance_to_the_next_conduction_band_of_its_spin_eV": 0.0, "hole_mass_mₑ": 38, "hole_masses_by_direction_mₑ": {"at 16° from [1−10]": 23, "at 22° from the normal to the bc plane": 32, "at 3° from the normal to the ab plane": "over 50"}, "hole_density_of_states_mass_mₑ": 15, "effective_density_of_valence_states_at_300_K_per_cm3": 1.4e+21, "distance_to_the_next_valence_band_of_its_spin_eV": 0.0}, "structure": {"cell": {"a": 6.184, "b": 8.132, "c": 9.818, "alpha": 91.42, "beta": 90.62, "gamma": 91.25}, "sites": [["Cu", "2i", 0.0057, 0.3615, 0.7124], ["Cu", "2i", 0.2544, 0.7136, 0.9557], ["Cu", "2i", 0.2555, 0.6444, 0.581], ["Cu", "2i", 0.2564, 0.9291, 0.3893], ["Cu", "2i", 0.4969, 0.6424, 0.2839], ["Mg", "1a", 0, 0, 0], ["P", "2i", 0.2462, 0.34, 0.3897], ["P", "2i", 0.2493, 0.0087, 0.7263], ["P", "2i", 0.2523, 0.3578, 0.9878], ["O", "2i", 0.0405, 0.3996, 0.3147], ["O", "2i", 0.0466, 0.1168, 0.7138], ["O", "2i", 0.0515, 0.2432, 0.0096], ["O", "2i", 0.228, 0.9279, 0.8673], ["O", "2i", 0.2354, 0.5226, 0.0655], ["O", "2i", 0.2455, 0.1561, 0.3965], ["O", "2i", 0.2474, 0.4114, 0.5389], ["O", "2i", 0.2497, 0.6989, 0.3841], ["O", "2i", 0.2541, 0.8809, 0.609], ["O", "2i", 0.2566, 0.4023, 0.8326], ["O", "2i", 0.4443, 0.257, 0.0278], ["O", "2i", 0.4526, 0.4041, 0.3172], ["O", "2i", 0.4588, 0.115, 0.7216]], "relaxed_in": "r²SCAN", "starting_structure": "a calculated one from the Materials Project"}, "ground_state": {"method": "r²SCAN", "program": "dft", "energy_above_hull_meV_per_atom": 38, "magnetic_order": "antiferromagnetic"}, "notes_on_the_results": {"notes": ["Electrons: 30.9 mₑ at 11° from b, 78 at 14° from c and 180 at 15° from the normal to the bc plane, with a harmonic mean of 59. Their density-of-states mass, with all bands and valleys, is 16.9 mₑ. At the edge's own wavevector, the next band of its spin lies 0.04 eV higher. Among the states within 0.1 eV of the edge, that vertical distance falls to zero.", "Holes: 22.6 mₑ at 16° from [1−10], 31.9 at 22° from the normal to the bc plane and 270 at 3° from the normal to the ab plane, with a harmonic mean of 37.8. Their density-of-states mass, with all bands and valleys, is 14.5 mₑ. At the edge's own wavevector, the next band of its spin lies 0.04 eV lower. Among the states within 0.1 eV of the edge, that vertical distance falls to zero.", "The gap of these bands, 1.22 eV, is well under HSE06's, 3.68, but HSE06 can overstate the gaps of such compounds, so either may be the nearer.", "The magnetic cell is twice as large as the crystal's primitive cell. That folds the bands, so the next band can be the same one, brought from another wavevector.", "The remaining notes are on the crystal's structure and ground state.", "The crystal's relaxation began in space group P1 with 43 atoms in the primitive cell, and ended within 0.03 Å of the higher symmetry of space group P-1.", "Without a U, the gap in r²SCAN of a compound with moments on an open d shell can be several times too narrow."], "on_the_method": {"known_error": "We have no test on magnets or on bands as narrow as its electrons' and holes', whose masses depend strongly on the functional, and whose real carriers often hop as small polarons."}}, "run_times": {"this_property": ["r²SCAN single point with band energies, 10 runs (86 atoms, 48 k-points, spin-polarised): from 4.9 min (bands at 2 k-points) to 24 min (bands at 115 k-points) on 16 vCPUs, summing to 2.4 h.", "BoltzTraP2, band interpolation and Boltzmann transport (86 atoms, 38 bands, 234 irreducible k-points): 5 s on 4 vCPUs (AMD EPYC).", "Together these used 38 vCPU-hours."]}}